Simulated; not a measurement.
{"formula": "CaI2·8H2O", "space_group": "P-1", "property": "orbital make-up of the electronic states", "method": {"name": "r²SCAN+rVV10, with Löwdin's projections of the states", "program": "our DFT code", "known_error": "In our tests on 61 crystals, our DFT code and VASP agreed within 0.05 eV on a centre and 1 point on a share nine times in ten, but another choice of orbitals often changes a share by 10 to 60% of itself, and typically moves a centre by 0.1 eV, or by 0.3 for an early metal's d and 0.7 for a metal's p."}, "notes": ["Our DFT code projects the states on free atoms' orbitals, made orthogonal by Löwdin's method, and our own script averages over energy, so counts and shares are approximate.", "A shell's centre is the mean energy of the middle 80% of its filled states, over all its element's atoms, and its marks are the means around their 10% and 90% points. Its count includes its share of the bonds, so a formally empty shell has one too.", "What a shell has below the lowest energy that is counted, as in the 2s bands of N, O and F, is left out, so its count can be short.", "Energies are from the valence-band top, and states are counted down to −12 eV. A shell may have gaps between its marks, so its centre is a mean and needn't be a level. Weight in a distant band can pull a mark far out, and the centre too.", "The shares of the highest filled and the lowest empty state are means over any states that are degenerate with them. Those within 0.3 eV can differ, since a flatter band nearby can outweigh that state.", "The empty d shell of Ca is projected on for the shares, and not for the counts.", "The d shell of Ca is wide enough to take in part of the neighbours' states, so its weight in the filled states can be too high.", "These states are calculated without spin–orbit coupling, which would split I 5p.", "The remaining notes are on the crystal's structure and ground state.", "In a crystal of molecules, the gap in r²SCAN+rVV10 was typically 35 to 45% narrower than by G₀W₀ in our tests.", "With spin–orbit coupling a gap in r²SCAN+rVV10 is usually too narrow, so it needn't be nearer the real one than the gap without."], "caution": "Some of these results are doubtful; see the notes after them.", "values": {"filled_shells": {"O 2p": {"electrons_per_atom": 5.0, "centre_eV": -4.75, "lower_mark_eV": -8.2, "upper_mark_eV": -2.2}, "H 1s": {"electrons_per_atom": 0.4, "centre_eV": -7.58, "lower_mark_eV": -8.7, "upper_mark_eV": -4.0}, "I 5p": {"electrons_per_atom": 5.6, "centre_eV": -0.56, "lower_mark_eV": -1.2, "upper_mark_eV": -0.1}}, "shares_within_0.3_eV_of_the_valence_band_top_percent": {"I 5p": 94, "O 2p": 4, "H 1s": 1, "the rest": 1}, "shares_within_0.3_eV_of_the_conduction_band_bottom_percent": {"H 1s": 47, "O 2p": 3, "I 5p": 1, "Ca 3d": 1, "the rest": 47}, "shares_of_the_highest_filled_state_percent": {"I 5p": 96, "O 2p": 3, "H 1s": 1, "the rest": 1}, "shares_of_the_lowest_empty_state_percent": {"H 1s": 47, "O 2p": 2, "Ca 3d": 1, "the rest": 49}}, "structure": {"cell": {"a": 7.078, "b": 8.131, "c": 10.747, "alpha": 83.26, "beta": 83.25, "gamma": 78.21}, "sites": [["Ca", "2i", 0.053, 0.3793, 0.3313], ["O", "2i", -0.0224, 0.3143, 0.7225], ["O", "2i", 0.0439, 0.1142, 0.2474], ["O", "2i", 0.0819, 0.1686, 0.502], ["O", "2i", 0.1388, 0.4242, 0.1098], ["O", "2i", 0.199, 0.5009, 0.4992], ["O", "2i", 0.2573, 0.5627, 0.753], ["O", "2i", 0.2174, 0.2396, 0.9036], ["O", "2i", 0.4075, 0.279, 0.3023], ["H", "2i", 0.0177, 0.8916, 0.8277], ["H", "2i", 0.0612, 0.1969, 0.5892], ["H", "2i", 0.0636, 0.2805, 0.7917], ["H", "2i", 0.1424, 0.7226, 0.2452], ["H", "2i", 0.1562, 0.023, 0.2486], ["H", "2i", 0.1709, 0.5309, 0.0724], ["H", "2i", 0.149, 0.0523, 0.5019], ["H", "2i", 0.1676, 0.3506, 0.0413], ["H", "2i", 0.2495, 0.1183, 0.9285], ["H", "2i", 0.2714, 0.589, 0.4631], ["H", "2i", 0.2433, 0.6099, 0.8336], ["H", "2i", 0.296, 0.4103, 0.536], ["H", "2i", 0.3771, 0.5935, 0.7124], ["H", "2i", 0.3355, 0.2666, 0.8575], ["H", "2i", 0.4506, 0.2408, 0.2191], ["H", "2i", 0.4535, 0.1833, 0.3616], ["I", "2i", 0.2995, 0.808, 0.9904], ["I", "2i", 0.4418, 0.8218, 0.3765]], "relaxed_in": "r²SCAN+rVV10", "starting_structure": "a calculated one from the Materials Project"}, "ground_state": {"method": "r²SCAN+rVV10", "program": "our DFT code", "energy_above_hull_meV_per_atom": 0, "magnetic_order": "none"}, "notes_on_the_results": {"notes": ["The rest of the states lies in shells that aren't named, such as most elements' outer s, or in no orbital, as between the atoms. At the conduction-band bottom it is so large that the named shells are a poor description. Most metals' empty p shells aren't projected on, so their neighbours' counts and shares take in part of that weight.", "The remaining notes are on the crystal's structure and ground state.", "The crystal's relaxation moved far from the starting structure."]}, "run_times": {"this_property": ["Our DFT code, r²SCAN+rVV10 single point with density of states, 2 runs (54 atoms, 48 k-points, 336-point k-mesh for the density of states): 78 s to 3.8 min each on 16 vCPUs.", "Of these, the runs added for the analysis of the shells (methods run: r²SCAN+rVV10) used 61 vCPU-minutes.", "Of these, the runs added for the analysis of the band edges (methods run: r²SCAN+rVV10) used 21 vCPU-minutes.", "A calculation may also rest on runs that weren't added for it."]}}